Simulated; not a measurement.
{"formula": "Cs2Cu3ZrF12", "space_group": "R-3m", "property": "magnetic ground state among collinear orders", "method": {"name": "r²SCAN", "program": "dft", "known_error": "On insulators without a U in our tests, it told rightly whether a magnet has a net moment or is an antiferromagnet in 124 of 135, missed measured ordered moments by 0.4 μB on average, and gave an order to 9 of 22 that really have none. Its competing phases and elements may have used one too. Put on one zero, their energies agreed within 0.13 meV per atom in nine of ten, but about one magnetic run in fifty ended in another state."}, "notes": ["The moments are spins alone, and a site's is that within a sphere whose radius is about 0.4 of its atom's shortest bond.", "A label such as F1 counts that element's sites, in the structure's order."], "caution": "Some of these results are doubtful; see the notes after them.", "structure": {"cell": {"a": 7.138, "c": 20.57}, "sites": [["Cs", "6c", 0, 0, 0.396], ["Cu", "9d", 0.5, 0, 0.5], ["Zr", "3a", 0, 0, 0], ["F", "18h", 0.1299, 0.8701, 0.18], ["F", "18h", 0.1357, 0.8643, 0.9457]], "relaxed_in": "r²SCAN", "starting_structure": "a measured one from the Crystallography Open Database"}, "values": {"magnetic_order": "ferrimagnetic", "kind_of_order_is_decided_in_this_method": false, "net_moment_μB_per_formula_unit": 1.0, "magnetisation_T": 0.039, "site_moments_μB": {"Cu": [0.76, -0.73], "F1": [0.1, 0.0]}, "list_of_orders": [{"order": "spins opposed in 2/3 of the Cu–Cu pairs at 3.57 Å, 2/3 at 6.18 Å and 13% at 7.14 Å", "energy_meV_per_magnetic_atom": -33}, {"order": "the ground state's order (spins opposed in 2/3 of the Cu–Cu pairs at 3.57 Å, 2/3 at 6.18 Å and 27% at 7.14 Å)", "energy_meV_per_magnetic_atom": -33}, {"order": "spins opposed in 2/3 of the Cu–Cu pairs at 3.57 Å, 1/3 at 6.18 Å and 53% at 7.14 Å", "energy_meV_per_magnetic_atom": -32}, {"order": "spins opposed in 1/3 of the Cu–Cu pairs at 3.57 Å, 2/3 at 6.18 Å and 2/3 at 7.14 Å", "energy_meV_per_magnetic_atom": -17.1}, {"order": "parallel spins", "energy_meV_per_magnetic_atom": 0}]}, "ground_state": {"method": "r²SCAN", "program": "dft", "energy_above_hull_meV_per_atom": 3}, "notes_on_the_results": {"notes": ["By their coarse meshes of k-points, the list's energies can be several meV off.", "The magnetic order is undecided, since the lowest states are too close to rank with confidence. One of them has opposed spins and no net moment, and the values are for another. Spins are opposed in 2/3 of the Cu–Cu pairs at 3.57 Å. The pairs that F bridges at over 140° are Cu–F–Cu at 3.57 Å (141°), 2/3 opposed.", "This is the lowest state found from seven collinear starts. The list's distances and energies, per Cu, are from rougher runs with fewer k-points, on the structure relaxed from parallel spins. With the two compared states relaxed and with the full k-points, this state lies 35 meV per Cu below parallel spins. The gap depends on the order: in r²SCAN and on the same k-points, another state, with opposed spins and no net moment, has a gap that is 0.17 eV wider. The list leaves out further states, from 0.0 up.", "By our own fit to the orders' energies, the Cu–Cu pairs at 3.57 Å favour opposed spins, yet this order has 1/3 of them parallel. So a non-collinear order, which this search leaves out, is likely to be lower.", "In its magnetic order, a distortion shifts atoms by up to 0.02 Å, which is averaged out in the structure that is given.", "Without a U, the gap in r²SCAN of a compound with moments on an open d shell can be several times too narrow."]}}